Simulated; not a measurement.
{"series": "MoO(CH3)Cl3*, on the clean faces of conductors", "what_changes": "the face", "about": "These values are gathered from the members' own records, and the series may have further members that aren't given here. A pair of members is compared in the methods that have both. The methods disagree on it if two put it in opposite orders, each by more than any stated margin, and it's otherwise too close to tell if one is within that margin. Signs are counted likewise. A percentage is null where the mean size is within the margin. Agreement between methods doesn't show that they're right.", "quantities": [{"quantity": "the energy of Mo(solid) + CH4(g) + 3 HCl(g) + H2O(g) → MoO(CH3)Cl3* + 3 H2(g), in eV", "methods_and_checks": ["Plane-wave PAW DFT. rev-vdW-DF2 made the structures and vibrations, from starts that learned potentials proposed, and r²SCAN+rVV10, optB88-vdW and RPBE are single points on those structures. optB88-vdW is close kin to rev-vdW-DF2, so their agreement shows little, and RPBE has no dispersion, so it binds large fragments too weakly. A star marks what is adsorbed. Each fragment is alone in its cell on a clean face, where a film that grows is crowded and rough. Energies are electronic, with no zero-point energy unless they say so. Against 9 binding energies of H, O and small molecules on Ru, Rh and Ir, derived from measurements, the mean absolute error was 0.33 eV (29% of the mean size) in rev-vdW-DF2, 0.49 (43%) in r²SCAN+rVV10, 0.33 (29%) in optB88-vdW and 0.29 (25%) in RPBE. In rev-vdW-DF2, all of them were too strong. RPBE's error is mostly that of NH₃ and two alkanes, which it binds too weakly or not at all. In rev-vdW-DF2, 7 differences between them of over 0.2 eV (0.61 on average) were 25% off, and 100% had the right sign. So rev-vdW-DF2 missed our pass mark (0.2 eV and 25%, with differences under 50% off and 85% right in sign). Trends between faces are barely tested. No measured case had a halogen, a precursor or a large ligand, or was on Mo or a compound. In all 26 whole reactions that were checked against tabulated enthalpies (of metal halides, carbonyls and RuO₄), all four methods put the way from the gaseous precursor to the film too far uphill, by a mean 1.6 to 1.9 eV a molecule (47% to 57% of the mean size). Their spread doesn't show this error, and how it's shared among the steps is unknown."], "members": [{"member": "Mo(111)", "note": "In DFT 2 of its 5 starts didn't stay whole, and the lowest of those became MoO(CH3)Cl* + 2 Cl*, so this minimum may be a high and short-lived one, whose energy is no guide to how strongly the face binds it.", "rev-vdW-DF2": -6.1, "r²SCAN+rVV10": -6.65, "optB88-vdW": -6.32, "RPBE": -3.94}, {"member": "Mo(321)", "note": "In DFT 1 of its 3 starts didn't stay whole, and the lowest of those became MoO(CH3)Cl2* + Cl*, so this minimum may be a high and short-lived one, whose energy is no guide to how strongly the face binds it.", "rev-vdW-DF2": -6.15, "r²SCAN+rVV10": -6.68, "optB88-vdW": -6.43, "RPBE": -3.85}], "agreement": {"margin": 0.05, "all methods but RPBE": {"on_each_member's_sign": {"agree": 2, "disagree": 0}, "on_each_pair's_order": {"agree": 0, "disagree": 0, "too_close_to_tell": 1}}, "all methods": {"on_each_member's_sign": {"agree": 2, "disagree": 0}, "on_each_pair's_order": {"agree": 0, "disagree": 1}}, "r²SCAN+rVV10 against rev-vdW-DF2": {"on_each_member's_sign": {"agree": 2, "disagree": 0}, "on_each_pair's_order": {"agree": 0, "disagree": 0, "too_close_to_tell": 1}, "mean_difference": -0.54, "mean_absolute_difference_as_percent_of_the_mean_size": 8.8, "mean_absolute_difference_in_changes_between_members_as_percent_of_their_mean_size": 40.0}, "optB88-vdW against rev-vdW-DF2": {"on_each_member's_sign": {"agree": 2, "disagree": 0}, "on_each_pair's_order": {"agree": 0, "disagree": 0, "too_close_to_tell": 1}, "mean_difference": -0.25, "mean_absolute_difference_as_percent_of_the_mean_size": 4.1, "mean_absolute_difference_in_changes_between_members_as_percent_of_their_mean_size": 120.0}, "RPBE against rev-vdW-DF2": {"on_each_member's_sign": {"agree": 2, "disagree": 0}, "on_each_pair's_order": {"agree": 0, "disagree": 0, "too_close_to_tell": 1}, "mean_difference": 2.23, "mean_absolute_difference_as_percent_of_the_mean_size": 36.4, "mean_absolute_difference_in_changes_between_members_as_percent_of_their_mean_size": 280.0}}}]}